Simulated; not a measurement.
{"material": "amorphous Mg₃₀Sn₂₈In₂₃Si₁₉ oxide", "family": "amorphous oxide semiconductors", "design": {"base": "Sn", "second": "Si", "second_percent": 19, "third": "Mg", "third_percent": 30, "fourth": "In", "fourth_percent": 23}, "nominal_atomic_percent": {"In": 8.9, "Mg": 11.61, "O": 61.32, "Si": 7.35, "Sn": 10.83}, "method": "One cell of this glass, which learned potentials quenched from the melt and DFT then relaxed. One cell's values scatter about the glass's. Springs kept the hot anions from pairing. So fast a quench leaves more disorder than a real glass has, and the composition may really crystallise or unmix. VASP then calculated the cells in r²SCAN+rVV10 at one k-point, without spin. A cell counts as relaxed if no force is over 0.15 eV/Å. A learned potential proposes how the ions follow a strain or a field, and directions in which it slides are pinned. That can leave one cell's modulus a fifth too high. The moduli are Voigt's averages, an upper bound. Neighbours are counted within 1.32 times the cation's usual distance to its three nearest anions, and their means are over the cations. The mean bond length averages each kind of bond's median. The formation energy is from the elements' crystals and molecules, whose runs had their own cutoff and k-meshes, with no correction. The electrons' responses are plain r²SCAN's. The spectrum is of independent electrons on a finer mesh, with the empty bands raised by HSE06's shift. Tauc's line is fitted where α is 30,000 to 200,000 per cm, and no gap is given where it ends well below the cells' lowest transitions. The index is at 633 nm, from ε∞ in a finite field, with that spectrum's dispersion.", "check_against_measurements": {"summary": "Against measurements on dense films and bulk glasses of oxides and oxynitrides, this method's mean error, and its root-mean-square error in a change, were: density 1% low and 5% (45 cases); Young's modulus 18% low and 21% (29 cases); index 1% high and 3% (34 cases); dielectric constant κ 3% low and 37% (76 cases); Tauc gap 13% low and 23% (31 cases, and 1 with no value). Over amorphous materials of all sorts, they were 1% high and 2% for 50 bond lengths, and 1% high and 13% for 53 coordination numbers. No formation energy or thermal conductivity was compared.", "properties": {"density": {"bar": "met", "least_change_taken_as_resolved": "12%"}, "Young's modulus": {"bar": "missed, with an error in a change of 21% (23% among films), against a bar of 11% and 64% for predicting no change", "least_change_taken_as_resolved": "26%"}, "refractive index": {"bar": "missed, with an error in a change of 4.1% among films, against a bar of 3.5% and 19% for predicting no change", "least_change_taken_as_resolved": "7%"}, "dielectric constant κ": {"bar": "missed, with an error in a change of 37% (45% among films), against a bar of 15% and 90% for predicting no change", "least_change_taken_as_resolved": "57%"}, "mean bond length": {"bar": "missed, with an error in a change of 2.7% among films, against a bar of 2% and 22% for predicting no change", "least_change_taken_as_resolved": "4%"}, "mean coordination number": {"bar": "missed, with an error in a change of 13% (15% among films), against a bar of 10% and 69% for predicting no change", "least_change_taken_as_resolved": "17%"}}}, "atoms_in_the_cell": {"In": 10, "Mg": 12, "O": 63, "Si": 7, "Sn": 11}, "density_g_per_cm3": 4.967, "youngs_modulus_gpa": 99.497, "mean_coordination": 5.15, "mean_bond_length_angstrom": 2.017, "formation_energy_ev_per_atom": -2.274, "static_dielectric_constant": 12.118, "refractive_index": 1.856, "bulk_modulus_gpa": 95.658, "shear_modulus_gpa": 37.5, "electronic_dielectric_constant": 3.329, "hse06_gap_between_levels_at_gamma_ev": 3.147, "failures": [], "structure_from_the_learned_potential": {"cubic_cell_side_angstrom": 10.986, "positions_angstrom": {"In": [[10.756, 2.933, 1.762], [0.299, 6.05, 0.498], [4.141, 0.546, 1.093], [9.527, 10.739, 2.615], [7.462, 0.284, 8.751], [8.509, 5.423, 2.728], [10.004, 10.846, 6.299], [2.342, 6.632, 9.111], [6.725, 9.07, 1.895], [10.765, 2.778, 4.928]], "Mg": [[9.327, 5.184, 6.004], [7.801, 2.326, 2.511], [4.494, 0.305, 7.201], [5.296, 2.665, 9.612], [2.26, 5.864, 5.322], [8.526, 2.826, 7.604], [8.691, 8.338, 4.022], [5.74, 6.088, 9.483], [2.187, 9.096, 7.164], [4.919, 1.964, 3.815], [0.86, 4.02, 7.676], [7.351, 0.376, 5.056]], "O": [[5.514, 4.395, 10.463], [7.177, 2.36, 9.344], [10.502, 9.215, 3.634], [9.378, 3.541, 3.302], [8.438, 9.245, 8.488], [1.645, 8.666, 8.967], [9.698, 7.106, 10.161], [4.062, 9.114, 6.259], [9.682, 0.925, 4.441], [8.207, 0.938, 6.931], [10.065, 4.371, 0.416], [5.837, 2.159, 1.849], [0.171, 5.539, 8.858], [0.353, 9.964, 10.968], [9.173, 6.671, 7.413], [8.45, 9.394, 5.724], [0.554, 9.415, 6.077], [5.062, 5.407, 7.688], [9.415, 6.521, 4.491], [9.723, 2.394, 9.458], [3.83, 2.103, 10.792], [8.687, 10.855, 10.374], [0.044, 0.182, 8.343], [10.524, 6.187, 2.385], [4.604, 2.206, 7.887], [8.388, 5.008, 9.15], [4.156, 6.291, 4.963], [7.577, 4.053, 1.278], [4.207, 7.309, 9.822], [5.084, 8.602, 3.243], [6.722, 4.804, 3.852], [3.764, 3.539, 2.677], [2.678, 7.008, 7.08], [6.517, 7.288, 5.584], [3.114, 9.847, 10.855], [7.622, 4.06, 6.254], [3.888, 0.471, 3.07], [2.198, 9.567, 3.992], [2.61, 0.038, 7.552], [0.918, 1.784, 0.29], [1.249, 2.897, 3.208], [1.783, 4.32, 1.011], [7.412, 7.256, 2.855], [10.141, 3.544, 6.834], [5.513, 10.554, 8.747], [0.753, 1.329, 6.169], [0.966, 7.337, 4.61], [9.354, 1.439, 1.377], [7.01, 2.23, 4.311], [2.641, 4.56, 9.172], [7.583, 10.34, 3.337], [5.266, 0.345, 5.33], [1.537, 2.322, 8.542], [6.081, 7.784, 8.141], [0.182, 4.95, 5.055], [8.886, 9.045, 1.408], [1.629, 7.539, 0.186], [5.09, 5.949, 1.901], [1.864, 5.487, 3.333], [6.783, 8.061, 10.751], [2.31, 4.164, 6.329], [5.671, 10.279, 0.556], [5.076, 3.424, 5.316]], "Si": [[6.678, 3.651, 5.04], [1.328, 0.98, 7.638], [2.251, 4.098, 2.646], [0.831, 8.968, 4.54], [0.058, 6.132, 3.952], [9.617, 6.066, 8.876], [1.668, 9.089, 10.53]], "Sn": [[4.711, 7.194, 6.691], [2.172, 3.048, 10.349], [10.502, 0.718, 10.254], [4.119, 9.939, 4.37], [8.431, 3.526, 10.494], [5.065, 9.064, 10.029], [7.737, 8.079, 7.019], [4.074, 3.846, 7.012], [5.399, 4.082, 1.432], [8.667, 8.81, 10.459], [5.627, 6.644, 3.682]]}}, "structure_relaxed_by_dft": {"cubic_cell_side_angstrom": 10.971, "positions_angstrom": {"In": [[10.733, 2.933, 1.761], [0.299, 6.046, 0.507], [4.151, 0.565, 1.098], [9.524, 10.723, 2.609], [7.449, 0.273, 8.727], [8.496, 5.414, 2.72], [9.984, 10.834, 6.29], [2.334, 6.617, 9.097], [6.719, 9.063, 1.889], [10.764, 2.771, 4.92]], "Mg": [[9.311, 5.167, 5.995], [7.791, 2.316, 2.513], [4.484, 0.307, 7.189], [5.295, 2.666, 9.588], [2.254, 5.855, 5.317], [8.501, 2.825, 7.595], [8.667, 8.327, 4.021], [5.739, 6.088, 9.467], [2.184, 9.071, 7.153], [4.911, 1.952, 3.819], [0.853, 4.005, 7.665], [7.33, 0.367, 5.056]], "O": [[5.541, 4.39, 10.442], [7.17, 2.358, 9.308], [10.481, 9.191, 3.627], [9.366, 3.536, 3.303], [8.444, 9.226, 8.47], [1.635, 8.65, 8.956], [9.687, 7.101, 10.151], [4.063, 9.094, 6.249], [9.685, 0.924, 4.427], [8.19, 0.941, 6.912], [10.043, 4.373, 0.42], [5.827, 2.145, 1.854], [0.186, 5.526, 8.852], [0.347, 9.959, 10.956], [9.18, 6.659, 7.401], [8.431, 9.387, 5.718], [0.539, 9.393, 6.082], [5.062, 5.394, 7.674], [9.395, 6.512, 4.495], [9.713, 2.408, 9.452], [3.839, 2.128, 10.788], [8.666, 10.85, 10.359], [0.029, 0.19, 8.332], [10.5, 6.189, 2.386], [4.587, 2.195, 7.879], [8.381, 5.006, 9.137], [4.153, 6.265, 4.953], [7.562, 4.044, 1.284], [4.2, 7.305, 9.789], [5.072, 8.591, 3.231], [6.698, 4.791, 3.839], [3.765, 3.538, 2.67], [2.678, 6.993, 7.065], [6.519, 7.279, 5.557], [3.112, 9.841, 10.844], [7.603, 4.063, 6.249], [3.867, 0.472, 3.069], [2.191, 9.559, 4.01], [2.605, 0.022, 7.555], [0.917, 1.793, 0.294], [1.253, 2.893, 3.2], [1.789, 4.323, 1.001], [7.402, 7.244, 2.838], [10.12, 3.531, 6.83], [5.502, 10.524, 8.72], [0.773, 1.329, 6.155], [0.965, 7.323, 4.614], [9.336, 1.432, 1.364], [6.997, 2.222, 4.309], [2.665, 4.549, 9.148], [7.576, 10.328, 3.334], [5.256, 0.345, 5.321], [1.537, 2.318, 8.538], [6.091, 7.754, 8.121], [0.181, 4.939, 5.058], [8.88, 9.032, 1.406], [1.629, 7.533, 0.201], [5.072, 5.947, 1.888], [1.848, 5.484, 3.326], [6.775, 8.059, 10.73], [2.294, 4.144, 6.313], [5.678, 10.285, 0.549], [5.059, 3.408, 5.322]], "Si": [[6.659, 3.645, 5.036], [1.326, 0.974, 7.632], [2.251, 4.098, 2.637], [0.821, 8.951, 4.541], [0.052, 6.125, 3.951], [9.615, 6.058, 8.868], [1.664, 9.079, 10.522]], "Sn": [[4.713, 7.177, 6.676], [2.173, 3.05, 10.335], [10.481, 0.73, 10.247], [4.11, 9.924, 4.361], [8.403, 3.524, 10.481], [5.047, 9.06, 10.025], [7.739, 8.057, 7.004], [4.055, 3.84, 7.014], [5.392, 4.076, 1.427], [8.664, 8.808, 10.443], [5.616, 6.635, 3.668]]}}, "run_times": ["melt and quench on the learned potential PET-MAD-S 1.6 (with VASP's single points, to correct its pressure), 6 runs (96 to 103 atoms): 1,686 to 4,146 s each on 16 vCPUs (AMD EPYC, Intel Xeon).", "r²SCAN+rVV10 relaxation in VASP, 6 runs (96 to 103 atoms): 402 to 1,600 s each on 16 vCPUs (AMD EPYC, Intel Xeon).", "r²SCAN response to a field in VASP, 4 runs (96 to 103 atoms): 1,340 to 2,166 s each on 16 vCPUs (AMD EPYC, Intel Xeon).", "r²SCAN+rVV10 force constants in VASP, 4 runs (96 to 103 atoms): 607 to 892 s each on 16 vCPUs (AMD EPYC, Intel Xeon).", "r²SCAN+rVV10 elastic constants in VASP, 6 runs (96 to 103 atoms): 1,086 to 2,248 s each on 16 vCPUs (AMD EPYC).", "HSE06 levels in VASP, 4 runs (96 to 103 atoms): 182 to 361 s each on 16 vCPUs (AMD EPYC).", "r²SCAN optical spectrum in VASP, 4 runs (96 to 103 atoms): 1,132 to 2,009 s each on 16 vCPUs (AMD EPYC)."]}